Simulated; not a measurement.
{"material": "amorphous SiO₂/largely crystalline HfO₂ with an oxide layer of 50% Ge and 50% La", "family": "dipole layers between amorphous silica and largely crystalline hafnia", "design": {"dopant": "Ge", "codopant": "La", "share": 50}, "added_cations_1e14_per_cm2": {"Ge": 3.63, "La": 3.63}, "method": "Learned potentials made this structure. NEP89 quenched the two films, and PET-MAD relaxed them, and then, with every mass set to 25 u, melted the middle of the stack at 5000 K, held it at 3200 K for 4.5 ps, cooled it to 1400 K in 9 ps and then to 100 K, and relaxed it. r²SCAN at 500 eV (PAW, Γ point, dipole correction) then relaxed it for up to 12 steps, towards 0.12 eV/Å. Atoms tagged 0 stayed where the potentials put them, and those tagged 2 moved as one body. The undoped stacks' and crystalline oxides' values were calculated beforehand in the DFT code, with the same PAW files. A threshold shift is the vacuum step of a blank, which is the same stack with a layer of HfO₂, less this stack's.", "check_against_measurements": "This method missed its check: for six elements, differences between mean shifts were 0.32 V off, where 0.25 was allowed and predicting no change gives 0.44. That supports a large change's direction, and not its size. The other quantities are unchecked. No measured shift was compared for Ge.", "limits": "There is no silicon channel, gate metal or fixed charge, and the layer was put at the interface by hand. The potentials have no explicit long-range electrostatics. PET-MAD's energies favour large dipoles more than r²SCAN's do, so it probably exaggerates differences between layers. The slab's free faces can set its gap. The melt's height is fixed by an assumed volume for each oxide, which the added thickness mostly repeats.", "note": "This is one small glass. Its step scatters from glass to glass by 0.6 to 1.2 V, depending on the layer, so only the mean of many is a prediction. A state's shares are as the DFT code divides it among the atoms, and another division would give other shares.", "zero_of_the_shifts": "The blank only adds HfO₂ to HfO₂, which should shift nothing, yet its vacuum step lies 0.26 ± 0.05 V from that of the stack with no layer, for an unknown cause. So the zero of these shifts is unsure by about that much, and those from the blank were mostly more negative than the measured ones.", "threshold_shift_of_all_cells_V": {"mean": -0.325, "standard_error": 0.071, "cells": 128, "mean_from_the_stack_with_no_layer": -0.06}, "r2SCAN": {"vacuum_step_hafnia_less_silica_eV": -1.203, "slab_gap_eV": 4.026, "highest_filled_state_shares": {"O": 0.94, "Si": 0.03, "Hf": 0.0, "La": 0.02, "Ge": 0.0}, "lowest_empty_state_shares": {"O": 0.46, "Si": 0.01, "Hf": 0.17, "La": 0.3, "Ge": 0.07}, "threshold_shift_V": -0.626, "largest_force_left_eV_per_angstrom": 0.587, "dopants": {"Ge": {"effective_coordination_number": 4.29, "oxygen_bond_angstrom": 1.791, "share_of_its_oxygens_on_Si": 0.18, "share_of_its_oxygens_on_Hf": 0.71}, "La": {"effective_coordination_number": 5.01, "oxygen_bond_angstrom": 2.379, "share_of_its_oxygens_on_Si": 0.42, "share_of_its_oxygens_on_Hf": 0.53}}, "Si_O_Si_bridges": 42, "oxygens_on_one_Si": 12, "O_O_bonds": 0}, "structure_from_the_learned_potentials": {"cell_angstrom": [10.5, 10.5, 29.0], "elements": "O O Si O O Si O O O O Si Si O Si O O Si Si Si O Si O O O Si Si O O O O Si Si O O O O Si O O O O O Si O Si Si O Si O O O O Si O O O O O O O O Si O Si Si Si O O Si O O O O O Hf O O O O O O Hf Hf Hf Hf O Hf Hf O O O O O O O Hf O Hf O O O O O O Hf O Hf Hf O O Hf O Hf O O O O O Hf Hf Hf O O Hf O O O Hf O O O Hf Hf O O Hf O O O O Hf Hf O O O O O O O La O La O La O Ge Ge O O Ge O La O Ge O O", "tags": "1001110011011110011100101001010001101000000101000011000101100111111101012112212121111221111122222121122112221122212211111111222211122122121122221111111111111111111111", "positions_angstrom": [[2.695, 5.192, 11.707], [4.109, 6.675, 7.234], [1.584, 4.051, 7.757], [0.098, 6.995, 13.677], [7.343, 7.092, 10.45], [1.689, 5.733, 10.481], [2.352, 7.379, 5.48], [8.678, 5.124, 7.374], [4.508, 1.18, 10.086], [8.877, 3.397, 9.485], [1.629, 8.667, 6.201], [0.594, 1.964, 13.524], [1.384, 8.783, 12.163], [1.868, 8.591, 9.4], [6.632, 8.937, 12.249], [1.655, 8.47, 7.827], [7.398, 9.168, 8.29], [2.75, 8.882, 13.057], [7.742, 8.497, 11.141], [6.919, 4.723, 10.955], [3.836, 0.393, 6.058], [2.869, 3.189, 7.289], [4.048, 9.722, 12.59], [0.127, 3.354, 7.592], [3.94, 6.104, 12.282], [7.943, 5.652, 6.01], [7.91, 9.407, 5.19], [0.477, 9.214, 9.886], [6.96, 10.434, 7.37], [3.172, 9.531, 9.643], [5.672, 6.67, 7.653], [6.789, 10.482, 5.749], [5.194, 10.15, 5.508], [1.912, 1.307, 9.246], [1.233, 7.331, 18.099], [5.534, 3.272, 6.415], [0.161, 7.676, 12.216], [0.074, 8.82, 5.713], [6.182, 8.06, 8.349], [6.534, 6.389, 6.322], [7.602, 4.289, 5.137], [2.514, 9.981, 5.807], [3.943, 3.288, 6.059], [5.935, 0.934, 12.337], [9.007, 8.393, 5.916], [5.616, 10.01, 12.963], [3.984, 0.674, 7.664], [2.973, 6.073, 6.228], [8.116, 2.613, 7.04], [3.692, 1.853, 5.305], [6.243, 4.381, 18.958], [1.571, 4.549, 9.371], [9.042, 3.619, 7.888], [3.614, 4.779, 5.405], [7.008, 1.477, 5.104], [3.267, 7.344, 13.028], [8.846, 6.849, 5.363], [0.065, 3.455, 14.164], [7.102, 6.179, 14.393], [8.65, 8.45, 7.514], [5.913, 5.393, 8.621], [3.339, 0.587, 9.157], [9.191, 8.345, 11.853], [7.878, 3.438, 10.815], [5.398, 1.915, 11.179], [6.233, 5.927, 10.209], [2.335, 7.092, 9.892], [6.824, 2.268, 10.459], [7.038, 2.917, 5.874], [7.808, 9.55, 9.838], [1.665, 5.462, 6.979], [5.879, 10.207, 14.568], [0.456, 5.806, 23.889], [1.444, 0.509, 18.024], [2.615, 4.083, 19.797], [8.096, 7.547, 21.88], [5.376, 0.552, 22.076], [3.604, 0.42, 16.012], [8.14, 2.296, 23.835], [3.963, 9.135, 20.138], [0.451, 2.306, 23.894], [2.621, 7.429, 19.743], [2.699, 0.447, 19.762], [10.455, 5.726, 18.49], [1.58, 0.333, 15.817], [0.449, 9.309, 23.896], [6.848, 4.047, 23.462], [7.881, 7.686, 19.699], [9.219, 7.588, 18.241], [4.204, 0.655, 18.525], [3.759, 7.032, 18.029], [6.256, 7.0, 18.761], [8.096, 4.045, 21.877], [8.14, 9.292, 23.841], [5.375, 4.052, 22.072], [1.598, 7.557, 23.467], [0.126, 0.554, 22.078], [0.104, 9.222, 18.351], [2.846, 7.563, 21.88], [5.542, 5.28, 16.575], [4.007, 5.766, 20.196], [8.096, 0.544, 21.882], [5.375, 7.555, 22.074], [9.334, 2.277, 20.238], [3.667, 3.423, 13.649], [0.124, 7.557, 22.08], [4.26, 2.303, 22.361], [6.847, 7.548, 23.465], [1.339, 5.808, 20.099], [6.846, 2.058, 19.635], [1.596, 0.557, 23.47], [8.145, 5.791, 23.835], [9.511, 2.301, 22.364], [0.322, 1.715, 11.987], [5.699, 2.3, 23.889], [2.892, 9.308, 23.84], [3.922, 4.082, 18.211], [9.417, 0.537, 18.243], [7.988, 3.873, 19.755], [8.123, 0.494, 19.762], [0.208, 2.279, 18.454], [8.955, 5.769, 20.105], [1.476, 9.224, 19.831], [5.202, 2.45, 18.539], [2.847, 4.055, 21.876], [2.897, 5.807, 23.83], [2.894, 2.31, 23.838], [9.513, 5.801, 22.363], [0.957, 2.4, 16.472], [2.488, 4.611, 15.036], [0.669, 9.167, 16.434], [9.509, 9.304, 22.367], [6.845, 0.547, 23.467], [4.048, 2.436, 20.271], [5.703, 5.801, 23.886], [4.264, 5.804, 22.358], [9.236, 3.905, 18.226], [0.125, 4.052, 22.078], [1.55, 2.222, 19.941], [9.267, 9.277, 20.255], [1.601, 4.054, 23.465], [4.259, 9.304, 22.365], [5.698, 9.3, 23.893], [2.846, 0.561, 21.883], [2.293, 9.239, 14.538], [2.225, 2.064, 13.813], [4.991, 2.566, 14.709], [1.222, 4.124, 18.309], [4.638, 5.347, 13.569], [10.403, 0.862, 10.044], [6.07, 1.399, 16.95], [5.109, 9.077, 17.804], [0.14, 0.767, 14.489], [8.975, 5.258, 13.604], [0.325, 6.316, 11.214], [5.548, 6.254, 15.13], [5.047, 5.657, 18.311], [4.587, 7.642, 15.49], [4.544, 3.081, 11.881], [0.984, 3.959, 15.663], [0.157, 5.41, 16.255], [2.016, 7.184, 15.768], [4.925, 6.4, 11.042], [5.151, 1.043, 15.519], [6.924, 9.492, 19.208], [8.713, 3.483, 12.15]]}, "structure_after_r2SCAN": {"cell_angstrom": [10.5, 10.5, 29.0], "elements": "O O Si O O Si O O O O Si Si O Si O O Si Si Si O Si O O O Si Si O O O O Si Si O O O O Si O O O O O Si O Si Si O Si O O O O Si O O O O O O O O Si O Si Si Si O O Si O O O O O Hf O O O O O O Hf Hf Hf Hf O Hf Hf O O O O O O O Hf O Hf O O O O O O Hf O Hf Hf O O Hf O Hf O O O O O Hf Hf Hf O O Hf O O O Hf O O O Hf Hf O O Hf O O O O Hf Hf O O O O O O O La O La O La O Ge Ge O O Ge O La O Ge O O", "tags": "1001110011011110011100101001010001101000000101000011000101100111111101012112212121111221111122222121122112221122212211111111222211122122121122221111111111111111111111", "positions_angstrom": [[2.834, 4.856, 11.564], [4.109, 6.675, 7.234], [1.584, 4.051, 7.757], [0.1, 6.455, 13.714], [7.482, 6.796, 10.35], [1.82, 5.566, 10.456], [2.352, 7.379, 5.48], [8.678, 5.124, 7.374], [4.846, 0.93, 9.978], [8.918, 3.301, 9.464], [1.629, 8.667, 6.201], [0.664, 1.295, 13.284], [1.429, 8.297, 12.362], [2.035, 8.445, 9.394], [6.693, 8.496, 12.177], [1.655, 8.47, 7.827], [7.398, 9.168, 8.29], [2.839, 8.301, 13.141], [7.857, 8.185, 11.092], [6.813, 4.319, 10.743], [3.836, 0.393, 6.058], [2.869, 3.189, 7.289], [4.043, 9.136, 12.483], [0.127, 3.354, 7.592], [4.064, 5.61, 12.313], [7.943, 5.652, 6.01], [7.91, 9.407, 5.19], [0.71, 9.057, 10.04], [6.96, 10.434, 7.37], [3.38, 9.343, 9.546], [5.672, 6.67, 7.653], [6.789, 10.482, 5.749], [5.194, 10.15, 5.508], [2.117, 1.172, 9.483], [1.338, 6.222, 18.043], [5.534, 3.272, 6.415], [0.174, 7.249, 12.293], [0.074, 8.82, 5.713], [6.182, 8.06, 8.349], [6.534, 6.389, 6.322], [7.602, 4.289, 5.137], [2.514, 9.981, 5.807], [3.943, 3.288, 6.059], [5.907, 0.432, 12.34], [9.007, 8.393, 5.916], [5.597, 9.474, 12.867], [3.984, 0.674, 7.664], [2.973, 6.073, 6.228], [8.116, 2.613, 7.04], [3.692, 1.853, 5.305], [6.348, 3.186, 18.866], [1.621, 4.428, 9.342], [9.042, 3.619, 7.888], [3.614, 4.779, 5.405], [7.008, 1.477, 5.104], [3.331, 6.758, 13.151], [8.846, 6.849, 5.363], [0.105, 2.62, 14.172], [7.131, 5.619, 14.513], [8.65, 8.45, 7.514], [5.913, 5.393, 8.621], [3.516, 0.44, 9.203], [9.266, 7.99, 11.865], [8.007, 3.255, 10.844], [5.655, 1.544, 11.208], [6.3, 5.701, 10.205], [2.468, 6.924, 9.846], [7.2, 1.845, 10.738], [7.038, 2.917, 5.874], [7.895, 9.345, 9.857], [1.665, 5.462, 6.979], [5.707, 9.51, 14.495], [0.547, 4.574, 23.844], [1.509, -0.569, 18.007], [2.694, 2.915, 19.74], [8.187, 6.315, 21.836], [5.466, -0.68, 22.031], [3.384, 0.293, 15.817], [8.231, 1.063, 23.79], [4.069, 7.963, 20.114], [0.541, 1.074, 23.849], [2.722, 6.286, 19.708], [2.809, -0.698, 19.695], [10.562, 4.594, 18.459], [1.576, -0.557, 15.805], [0.54, 8.076, 23.851], [6.939, 2.814, 23.417], [8.01, 6.478, 19.668], [9.322, 6.403, 18.184], [4.252, -0.56, 18.354], [3.871, 5.881, 18.062], [6.369, 5.787, 18.807], [8.187, 2.812, 21.832], [8.231, 8.06, 23.796], [5.466, 2.82, 22.027], [1.689, 6.325, 23.422], [0.216, -0.678, 22.033], [0.202, 8.065, 18.294], [2.937, 6.331, 21.835], [5.563, 4.305, 16.516], [4.12, 4.553, 20.164], [8.187, -0.689, 21.837], [5.466, 6.323, 22.029], [9.422, 1.082, 20.195], [3.758, 2.76, 13.561], [0.214, 6.324, 22.035], [4.351, 1.07, 22.316], [6.937, 6.315, 23.42], [1.446, 4.643, 20.045], [6.949, 0.853, 19.547], [1.687, -0.676, 23.425], [8.236, 4.559, 23.79], [9.602, 1.069, 22.319], [-0.1, 1.158, 11.918], [5.79, 1.068, 23.844], [2.982, 8.076, 23.795], [4.024, 2.909, 18.171], [9.492, -0.632, 18.191], [8.069, 2.682, 19.707], [8.235, -0.704, 19.726], [0.266, 1.138, 18.452], [9.058, 4.577, 20.075], [1.591, 8.083, 19.76], [5.281, 1.283, 18.502], [2.938, 2.822, 21.831], [2.988, 4.575, 23.786], [2.985, 1.078, 23.793], [9.604, 4.568, 22.318], [0.777, 1.369, 16.424], [2.519, 3.681, 15.108], [0.701, 8.142, 16.361], [9.6, 8.071, 22.322], [6.936, -0.685, 23.422], [4.123, 1.164, 20.214], [5.794, 4.568, 23.841], [4.354, 4.571, 22.313], [9.333, 2.76, 18.207], [0.216, 2.819, 22.033], [1.632, 1.091, 19.92], [9.394, 8.074, 20.209], [1.692, 2.822, 23.42], [4.35, 8.072, 22.32], [5.789, 8.068, 23.848], [2.937, -0.671, 21.838], [2.595, 8.522, 14.706], [2.258, 1.621, 13.111], [5.132, 1.892, 14.561], [1.337, 2.984, 18.22], [4.636, 4.737, 13.608], [10.474, 0.632, 9.836], [6.075, 0.5, 16.817], [5.258, 7.878, 17.809], [0.557, -0.032, 14.199], [9.095, 4.665, 14.012], [0.456, 6.057, 11.182], [5.576, 5.431, 15.187], [5.133, 4.491, 18.292], [4.615, 6.791, 15.656], [4.8, 2.735, 11.859], [1.02, 2.959, 15.695], [0.164, 4.414, 16.265], [2.066, 6.291, 15.67], [5.091, 6.139, 11.201], [5.073, 0.391, 15.409], [7.081, 8.286, 19.144], [8.837, 3.558, 12.143]]}, "run_times": ["melt and quench of 2 cells with the learned potential PET-MAD, 64 runs (166 atoms): 2,904 to 7,029 s each on 4 vCPUs (AMD EPYC, Intel Xeon).", "r²SCAN relaxation, 128 runs (166 atoms): 100 to 1,535 s each on 16 vCPUs (AMD EPYC, Intel Xeon).", "HSE06 single point, 4 runs (166 atoms): 404 to 807 s each on 16 vCPUs (AMD EPYC, Intel Xeon)."]}